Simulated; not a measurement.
{"formula": "PbMgPuO6", "space_group": "P-31c", "property": "Bader charges", "method": {"name": "r²SCAN, with Bader's analysis of the density", "program": "our DFT code", "known_error": "In our tests on over 100 crystals, our DFT code's and VASP's mean charges of an element differed by 0.01 e in the median, and by about 0.3 e at most, in perchlorates, where our DFT code's match a calculation with all the electrons."}, "notes": ["A Bader charge is not an oxidation state: in a salt it's usually smaller, and in an alloy it also counts how the atoms share the space.", "Our own script averages the atoms' charges, and gives any maximum of the density on a bond between two like atoms of a non-metal or metalloid to those atoms.", "Electrons between the atoms, as in an electride, count as an atom's unless the density has a maximum there.", "The values leave out spin–orbit coupling.", "The remaining notes are on the crystal's structure and ground state.", "A partly filled 5f shell has several states in r²SCAN, and a calculation can end in one that is up to 0.1 eV per atom above the lowest, with another gap and another ranking of the magnetic orders.", "r²SCAN can give a metal moments that are too large, or that the real one lacks, and can choose the wrong order."], "caution": "The crystal's structure or ground state is in some doubt; see the notes after the results.", "values": {"mean_charges_e": {"Pb": 1.87, "Mg": 1.77, "Pu": 2.72, "O": -1.06}, "mean_basin_volumes_Å3": {"Pb": 17.1, "Mg": 4.7, "Pu": 13.1, "O": 14.3}}, "structure": {"cell": {"a": 5.369, "c": 9.644}, "sites": [["Pb", "2b", 0, 0, 0], ["Mg", "2c", "1/3", "2/3", 0.25], ["Pu", "2d", "2/3", "1/3", 0.25], ["O", "12i", 0.012, 0.3617, 0.6374]], "relaxed_in": "r²SCAN", "starting_structure": "a calculated one from the Alexandria database"}, "ground_state": {"method": "r²SCAN", "program": "our DFT code", "energy_above_hull_meV_per_atom": 110, "magnetic_order": "antiferromagnetic", "kind_of_order_is_decided_in_this_method": false}, "notes_on_the_results": {"notes": ["The remaining notes are on the crystal's structure and ground state.", "The ground state's moments on plutonium are the spins alone, without the orbital moments that spin–orbit coupling brings. The real moments on plutonium, and their order, may be quite different, or they may vanish.", "The magnetic order is undecided, since the lowest states are too close to rank with confidence.", "r²SCAN puts the filled 5f levels of plutonium too high and the empty ones too low, which can close a gap. Such salts are usually insulators, so the real crystal may well have a gap."]}, "run_times": {"this_property": ["Our DFT code, r²SCAN single point with Bader charges (36 atoms, 243 k-points, spin-polarised): 87 s on 16 vCPUs (Intel Xeon)."]}}